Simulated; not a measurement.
{"material": "amorphous Si₀.₇Al₀.₃O₁.₁₃N₀.₄₈ on GaN", "family": "amorphous insulators on GaN and silicon carbide", "design": {"channel": "GaN", "host": "Si", "guest": "Al", "share": 0.3, "nitrogen": 0.3}, "what": "one cell of amorphous Si₀.₇Al₀.₃O₁.₁₃N₀.₄₈", "formula": "Al14N22O54Si33", "method": "Quenched from the melt with the learned potential PET-MAD, which also gave the vibrations, and relaxed with its cell in r²SCAN (our DFT code). The gap with vibrations is from one snapshot, so its difference from the gap at rest is noisy. A gap is at Γ. It passes over one filled level for every 20 anions, and up to as many empty ones that are spread over fewer than ten atoms. The optical permittivity is from r²SCAN in VASP.", "check_against_measurements": {"summary": "Barriers for holes were compared with 18 photoemission values from three groups, mostly of simple oxides on GaN. A change of insulator within one group's values was 0.63 eV off, against 1.03 eV for predicting no change, but among the metal oxides alone it was hardly better than predicting no change. Barriers for electrons failed the same check (1.6 eV off, no better than no change), and oxynitrides, the interface's own dipole and the other properties are unchecked.", "properties": {"barrier for holes": {"bar": "missed, with an error in a change of 0.63 eV, where 0.5 was allowed and predicting no change gives 1.03", "least_change_taken_as_resolved": "0.65 eV"}}, "failed": {"barrier for electrons": "an error in a change of 1.63 eV, against a bar of 0.50 and 1.60 for predicting no change"}}, "known_limit": "Against 12 measured cases on GaN and SiC, ten of this method's conduction edges were within about 0.8 eV, as often high as low. MgO's was about 3 eV too low, and that of an oxide of Al and Ti 1.5 eV too high. So a change in the barrier for electrons between insulators was no better than predicting none.", "caveats": ["By our own rule, a cell is partly crystallised if its cations' strongest Bragg peak is over half a perfect crystal's. Glassy ones have 0.15 to 0.4 of it, and some lie between.", "The hybrid's gaps of these glasses can miss those of real films by about 2 eV either way. Silica's is 9.9 eV against a measured 8.9 (Afanas'ev and Stesmans, 2000), and MgO's barriers on GaN are 2.3 eV for holes and 0.1 for electrons, against a measured 1.2 and 2.8 (Supardan and colleagues, 2019)."], "quench_ps": 13.8, "partly_crystallised": false, "density_g_cm3": 2.484, "optical_permittivity_zz": 2.688, "gap_ev": {"r2scan": 4.24, "hse06": 5.214, "dielectric_dependent_pbe0": 7.092, "dielectric_dependent_pbe0_with_vibrations": 6.842}, "cations": {"Al": {"anions_around": 4.0, "median_bond_angstrom": 1.809}, "Si": {"anions_around": 3.97, "median_bond_angstrom": 1.666}}, "largest_force_left_ev_angstrom": 0.033, "structure_from_learned_potential": {"lattice_angstrom": [[11.864, 0.0, 0.0], [0.0, 11.864, 0.0], [0.0, 0.0, 11.864]], "sites_fractional": [["O", 0.5034, 0.0193, 0.7072], ["O", 0.3015, 0.4028, 0.695], ["Si", 0.0934, 0.0082, 0.3365], ["N", 0.8526, 0.4969, 0.1264], ["Si", 0.815, 0.3723, 0.1849], ["O", 0.1769, 0.4056, 0.3688], ["O", 0.9238, 0.278, 0.2175], ["Si", 0.4275, 0.3025, 0.9886], ["Al", 0.1573, 0.5094, 0.2722], ["O", 0.9981, 0.6651, 0.0934], ["O", 0.5993, 0.692, 0.5958], ["O", 0.2943, 0.732, 0.8336], ["Si", 0.3981, 0.3166, 0.7246], ["Al", 0.91, 0.7037, 0.8626], ["O", 0.1016, 0.4767, 0.1405], ["Al", 0.9983, 0.1888, 0.1201], ["O", 0.2818, 0.8905, 0.213], ["O", 0.015, 0.9247, 0.4112], ["O", 0.6112, 0.5091, 0.3391], ["Al", 0.8059, 0.2112, 0.7856], ["N", 0.8404, 0.15, 0.4094], ["O", 0.7422, 0.8043, 0.4825], ["O", 0.6375, 0.0959, 0.2811], ["Si", 0.5278, 0.9373, 0.0142], ["O", 0.2452, 0.6399, 0.508], ["O", 0.8771, 0.2562, 0.6459], ["Al", 0.771, 0.5511, 0.7697], ["O", 0.3376, 0.0478, 0.8491], ["N", 0.4161, 0.7807, 0.6082], ["N", 0.8323, 0.6871, 0.6975], ["O", 0.3588, 0.1919, 0.6858], ["Al", 0.1984, 0.0957, 0.5329], ["Si", 0.737, 0.0571, 0.3645], ["O", 0.7146, 0.1009, 0.7579], ["O", 0.7361, 0.3128, 0.8692], ["O", 0.8946, 0.7343, 0.3102], ["Al", 0.9657, 0.3751, 0.6691], ["Si", 0.3038, 0.6801, 0.3909], ["O", 0.4709, 0.5287, 0.5837], ["N", 0.0885, 0.4275, 0.5832], ["Si", 0.5516, 0.6274, 0.3019], ["O", 0.7915, 0.9469, 0.3091], ["Si", 0.0723, 0.9999, 0.084], ["O", 0.7208, 0.6872, 0.0654], ["N", 0.8813, 0.9131, 0.6152], ["O", 0.0027, 0.5521, 0.2983], ["Si", 0.3751, 0.063, 0.7193], ["O", 0.936, 0.1883, 0.8417], ["Si", 0.7614, 0.5626, 0.0248], ["O", 0.979, 0.0779, 0.0253], ["Si", 0.8184, 0.8299, 0.719], ["O", 0.5567, 0.2588, 0.0013], ["Si", 0.5761, 0.4506, 0.6269], ["Si", 0.7177, 0.4689, 0.4141], ["O", 0.0584, 0.3587, 0.7944], ["O", 0.4148, 0.3308, 0.8575], ["N", 0.5176, 0.6274, 0.1587], ["N", 0.9942, 0.6508, 0.5154], ["N", 0.8327, 0.5793, 0.9042], ["Si", 0.6228, 0.7389, 0.1481], ["Si", 0.0832, 0.7552, 0.0362], ["O", 0.5946, 0.9706, 0.8999], ["N", 0.8134, 0.5678, 0.4565], ["O", 0.4483, 0.973, 0.33], ["N", 0.6403, 0.4788, 0.0113], ["Si", 0.4743, 0.6592, 0.5415], ["Si", 0.4185, 0.7334, 0.8932], ["O", 0.4233, 0.4226, 0.0592], ["N", 0.0629, 0.0701, 0.2159], ["N", 0.7885, 0.3744, 0.328], ["Si", 0.6248, 0.004, 0.7711], ["Si", 0.1271, 0.3414, 0.4748], ["O", 0.69, 0.0242, 0.4945], ["Al", 0.2773, 0.8504, 0.5713], ["Si", 0.3197, 0.9371, 0.3322], ["Si", 0.9279, 0.6319, 0.3879], ["N", 0.596, 0.8747, 0.1201], ["O", 0.9945, 0.2867, 0.4413], ["O", 0.217, 0.7526, 0.0498], ["N", 0.204, 0.0064, 0.0231], ["O", 0.1633, 0.1804, 0.8711], ["O", 0.331, 0.2091, 0.0144], ["O", 0.2929, 0.8219, 0.4165], ["Al", 0.1677, 0.4378, 0.7215], ["Si", 0.8836, 0.2702, 0.3551], ["O", 0.8508, 0.8394, 0.8487], ["Si", 0.547, 0.7907, 0.6759], ["Si", 0.5066, 0.5339, 0.0493], ["O", 0.746, 0.2985, 0.0956], ["N", 0.6491, 0.7299, 0.2871], ["O", 0.24, 0.6282, 0.2854], ["Si", 0.6691, 0.3358, 0.9855], ["O", 0.0364, 0.2892, 0.0187], ["N", 0.2223, 0.0248, 0.3939], ["N", 0.0608, 0.731, 0.8942], ["O", 0.4687, 0.035, 0.0878], ["N", 0.4455, 0.6552, 0.3986], ["O", 0.2042, 0.2392, 0.5127], ["O", 0.2969, 0.0018, 0.6194], ["N", 0.0492, 0.0722, 0.5707], ["Si", 0.045, 0.2481, 0.8897], ["Al", 0.1218, 0.5912, 0.5722], ["Al", 0.7699, 0.8058, 0.3385], ["Si", 0.1678, 0.6851, 0.8195], ["N", 0.145, 0.5898, 0.7256], ["O", 0.5175, 0.3338, 0.6635], ["O", 0.0335, 0.8701, 0.0891], ["O", 0.4146, 0.8471, 0.9799], ["N", 0.6725, 0.8847, 0.6872], ["O", 0.5205, 0.7661, 0.8084], ["O", 0.6651, 0.4153, 0.528], ["Al", 0.2865, 0.8824, 0.0691], ["Al", 0.9313, 0.1635, 0.5379], ["O", 0.4496, 0.6155, 0.9497], ["O", 0.1273, 0.8548, 0.5972], ["Al", 0.543, 0.0, 0.2185], ["Si", 0.875, 0.6064, 0.5836], ["Si", 0.9855, 0.5454, 0.1532], ["Si", 0.7453, 0.9162, 0.5524], ["Si", 0.258, 0.1123, 0.9445], ["Si", 0.0188, 0.9321, 0.5552], ["O", 0.8725, 0.4894, 0.669], ["O", 0.6409, 0.5061, 0.7315]]}, "structure_after_r2scan": {"lattice_angstrom": [[11.488, -0.048, 0.297], [-0.048, 12.09, -0.163], [0.297, -0.163, 11.929]], "sites_fractional": [["O", 0.5034, 0.0295, 0.7014], ["O", 0.2971, 0.4027, 0.7593], ["Si", 0.0895, 0.0208, 0.3571], ["N", 0.8603, 0.4949, 0.1213], ["Si", 0.8215, 0.3758, 0.1854], ["O", 0.1802, 0.4092, 0.3667], ["O", 0.9338, 0.2886, 0.2221], ["Si", 0.4283, 0.2985, 0.9957], ["Al", 0.1628, 0.5086, 0.2697], ["O", 0.9995, 0.665, 0.0956], ["O", 0.5941, 0.6868, 0.5903], ["O", 0.2979, 0.7181, 0.837], ["Si", 0.3963, 0.3132, 0.7422], ["Al", 0.9019, 0.7061, 0.8597], ["O", 0.1171, 0.4829, 0.1337], ["Al", 0.0038, 0.1909, 0.1281], ["O", 0.2854, 0.8823, 0.212], ["O", 0.0306, 0.9017, 0.4006], ["O", 0.6147, 0.5184, 0.3279], ["Al", 0.8069, 0.2036, 0.7892], ["N", 0.8348, 0.1604, 0.4051], ["O", 0.7361, 0.8066, 0.4749], ["O", 0.6439, 0.0882, 0.2768], ["Si", 0.5319, 0.9313, 0.0096], ["O", 0.2502, 0.6436, 0.5135], ["O", 0.8824, 0.2504, 0.6505], ["Al", 0.7613, 0.5518, 0.7674], ["O", 0.3341, 0.0466, 0.8489], ["N", 0.412, 0.7874, 0.6108], ["N", 0.8249, 0.6843, 0.693], ["O", 0.347, 0.1961, 0.693], ["Al", 0.2118, 0.102, 0.5212], ["Si", 0.7403, 0.0572, 0.3628], ["O", 0.72, 0.0946, 0.7497], ["O", 0.7324, 0.302, 0.8756], ["O", 0.903, 0.7313, 0.3117], ["Al", 0.9628, 0.3749, 0.6721], ["Si", 0.3028, 0.6843, 0.3922], ["O", 0.4478, 0.5368, 0.5926], ["N", 0.098, 0.4265, 0.5905], ["Si", 0.5552, 0.6347, 0.297], ["O", 0.8047, 0.9484, 0.3121], ["Si", 0.0657, 0.0009, 0.1031], ["O", 0.7318, 0.6816, 0.0594], ["N", 0.8815, 0.9091, 0.6079], ["O", 0.0042, 0.5483, 0.2941], ["Si", 0.3702, 0.0696, 0.7193], ["O", 0.9357, 0.1769, 0.8462], ["Si", 0.7694, 0.5559, 0.0214], ["O", 0.9751, 0.0776, 0.0427], ["Si", 0.8149, 0.8257, 0.7109], ["O", 0.5551, 0.2597, 0.0325], ["Si", 0.558, 0.4607, 0.6271], ["Si", 0.711, 0.4777, 0.4103], ["O", 0.0472, 0.3568, 0.799], ["O", 0.4512, 0.2991, 0.8612], ["N", 0.5182, 0.6295, 0.1568], ["N", 0.9992, 0.642, 0.5132], ["N", 0.8359, 0.5735, 0.8945], ["Si", 0.6286, 0.7392, 0.14], ["Si", 0.0762, 0.7632, 0.0394], ["O", 0.5914, 0.9702, 0.8915], ["N", 0.8098, 0.5719, 0.4546], ["O", 0.4605, 0.9547, 0.3263], ["N", 0.6439, 0.4732, 0.0166], ["Si", 0.462, 0.6611, 0.5426], ["Si", 0.4226, 0.7264, 0.8951], ["O", 0.4146, 0.4257, 0.0511], ["N", 0.0587, 0.0757, 0.2326], ["N", 0.7859, 0.3803, 0.3281], ["Si", 0.6221, 0.0036, 0.764], ["Si", 0.1319, 0.3453, 0.4743], ["O", 0.6929, 0.0245, 0.4948], ["Al", 0.2789, 0.8607, 0.5697], ["Si", 0.3244, 0.9312, 0.3281], ["Si", 0.9319, 0.632, 0.3873], ["N", 0.6076, 0.8712, 0.1063], ["O", 0.992, 0.2957, 0.4445], ["O", 0.2139, 0.7595, 0.0455], ["N", 0.2011, 0.0072, 0.0311], ["O", 0.1623, 0.1784, 0.8748], ["O", 0.3234, 0.2101, 0.0186], ["O", 0.2914, 0.8231, 0.4169], ["Al", 0.1628, 0.4422, 0.734], ["Si", 0.8815, 0.2797, 0.3562], ["O", 0.8417, 0.8379, 0.8403], ["Si", 0.5451, 0.7874, 0.6723], ["Si", 0.5062, 0.5332, 0.0489], ["O", 0.7556, 0.2981, 0.0987], ["N", 0.6535, 0.7375, 0.2771], ["O", 0.2394, 0.6298, 0.2896], ["Si", 0.6709, 0.3311, 0.9973], ["O", 0.0308, 0.2884, 0.0219], ["N", 0.2345, 0.0277, 0.3878], ["N", 0.0532, 0.7405, 0.8977], ["O", 0.4698, 0.0256, 0.0892], ["N", 0.447, 0.6581, 0.3998], ["O", 0.2078, 0.2432, 0.5074], ["O", 0.2954, 0.011, 0.6164], ["N", 0.047, 0.0694, 0.5174], ["Si", 0.0409, 0.2466, 0.8927], ["Al", 0.1246, 0.5873, 0.5773], ["Al", 0.7771, 0.8084, 0.3328], ["Si", 0.1641, 0.6854, 0.8244], ["N", 0.1357, 0.5909, 0.7307], ["O", 0.5003, 0.3425, 0.6543], ["O", 0.0234, 0.8728, 0.1019], ["O", 0.4172, 0.8424, 0.9778], ["N", 0.6681, 0.8833, 0.6807], ["O", 0.5256, 0.7583, 0.8042], ["O", 0.6478, 0.4295, 0.5218], ["Al", 0.286, 0.886, 0.0699], ["Al", 0.9269, 0.1689, 0.5276], ["O", 0.4585, 0.614, 0.9503], ["O", 0.1255, 0.8644, 0.5989], ["Al", 0.5522, 0.9911, 0.212], ["Si", 0.8717, 0.6014, 0.5802], ["Si", 0.9946, 0.5467, 0.1495], ["Si", 0.7444, 0.9158, 0.5465], ["Si", 0.2527, 0.1107, 0.9495], ["Si", 0.0192, 0.9245, 0.5391], ["O", 0.8654, 0.4858, 0.6609], ["O", 0.6261, 0.5086, 0.7325]]}, "run_times": ["r²SCAN and HSE06 on the channel's crystal in our DFT code (4 atoms): 11 s on 16 vCPUs (Intel Xeon).", "melt, quench and vibrations of the glass with PET-MAD, 6 runs (123 atoms): 1,750 to 4,519 s each on 4 vCPUs (AMD EPYC, Intel Xeon).", "r²SCAN relaxation of the glass in our DFT code, 6 runs (123 atoms): 92 to 178 s each on 16 vCPUs (AMD EPYC, Intel Xeon).", "levels of the glass in our DFT code, once with HSE06 and twice with dielectric-dependent PBE0, 6 runs (123 atoms): 161 to 270 s each on 16 vCPUs (AMD EPYC, Intel Xeon).", "melt and quench of the insulator on the channel with PET-MAD, 10 runs (306 atoms): 695 to 3,487 s each on 16 vCPUs (AMD EPYC, Intel Xeon).", "r²SCAN relaxation of the stack in our DFT code, 10 runs (396 atoms): 318 to 1,191 s each on 16 vCPUs (AMD EPYC, Intel Xeon)."]}